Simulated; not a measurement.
{"material": "amorphous Ta₀.₉Sr₀.₁O₂.₃₅ on 4H-SiC", "family": "amorphous insulators on GaN and silicon carbide", "design": {"channel": "4H-SiC", "host": "Ta", "guest": "Sr", "share": 0.1, "nitrogen": 0}, "what": "one cell of amorphous Ta₀.₉Sr₀.₁O₂.₃₅", "formula": "Sr3Ta26O68", "method": "Quenched from the melt with the learned potential PET-MAD, which also gave the vibrations, and relaxed with its cell in r²SCAN (our DFT code). The gap with vibrations is from one snapshot, so its difference from the gap at rest is noisy. A gap is at Γ. It passes over one filled level for every 20 anions, and up to as many empty ones that are spread over fewer than ten atoms. The optical permittivity is from r²SCAN in VASP.", "check_against_measurements": {"summary": "Barriers for holes were compared with 18 photoemission values from three groups, mostly of simple oxides on GaN. A change of insulator within one group's values was 0.63 eV off, against 1.03 eV for predicting no change, but among the metal oxides alone it was hardly better than predicting no change. Barriers for electrons failed the same check (1.6 eV off, no better than no change), and oxynitrides, the interface's own dipole and the other properties are unchecked.", "properties": {"barrier for holes": {"bar": "missed, with an error in a change of 0.63 eV, where 0.5 was allowed and predicting no change gives 1.03", "least_change_taken_as_resolved": "0.65 eV"}}, "failed": {"barrier for electrons": "an error in a change of 1.63 eV, against a bar of 0.50 and 1.60 for predicting no change"}}, "known_limit": "Against 12 measured cases on GaN and SiC, ten of this method's conduction edges were within about 0.8 eV, as often high as low. MgO's was about 3 eV too low, and that of an oxide of Al and Ti 1.5 eV too high. So a change in the barrier for electrons between insulators was no better than predicting none.", "caveats": ["By our own rule, a cell is partly crystallised if its cations' strongest Bragg peak is over half a perfect crystal's. Glassy ones have 0.15 to 0.4 of it, and some lie between.", "The hybrid's gaps of these glasses can miss those of real films by about 2 eV either way. Silica's is 9.9 eV against a measured 8.9 (Afanas'ev and Stesmans, 2000), and MgO's barriers on GaN are 2.3 eV for holes and 0.1 for electrons, against a measured 1.2 and 2.8 (Supardan and colleagues, 2019)."], "quench_ps": 13.8, "partly_crystallised": false, "density_g_cm3": 6.7, "optical_permittivity_zz": 3.803, "gap_ev": {"r2scan": 4.113, "hse06": 5.199, "dielectric_dependent_pbe0": 6.091, "dielectric_dependent_pbe0_with_vibrations": 5.779}, "cations": {"Sr": {"anions_around": 6.667, "median_bond_angstrom": 2.558}, "Ta": {"anions_around": 5.462, "median_bond_angstrom": 1.945}}, "largest_force_left_ev_angstrom": 0.051, "structure_from_learned_potential": {"lattice_angstrom": [[11.29, 0.0, 0.0], [0.0, 11.29, 0.0], [0.0, 0.0, 11.29]], "sites_fractional": [["Ta", 0.3291, 0.004, 0.1795], ["O", 0.9418, 0.5279, 0.1129], ["Ta", 0.7805, 0.7874, 0.8362], ["O", 0.888, 0.0044, 0.9967], ["O", 0.6445, 0.3675, 0.223], ["O", 0.4401, 0.9078, 0.2565], ["Ta", 0.2716, 0.1217, 0.6083], ["Ta", 0.2118, 0.1258, 0.9274], ["Ta", 0.4905, 0.9147, 0.8999], ["Ta", 0.5989, 0.9807, 0.2213], ["Ta", 0.619, 0.6821, 0.6055], ["Ta", 0.5389, 0.9917, 0.5583], ["Ta", 0.2361, 0.4473, 0.6174], ["O", 0.689, 0.1216, 0.1867], ["O", 0.4632, 0.9414, 0.7454], ["O", 0.3572, 0.5235, 0.1533], ["O", 0.9841, 0.6458, 0.6454], ["O", 0.0031, 0.274, 0.1591], ["Sr", 0.8396, 0.76, 0.3756], ["O", 0.0504, 0.1716, 0.9011], ["O", 0.7049, 0.6154, 0.2328], ["O", 0.4409, 0.3173, 0.0819], ["O", 0.9561, 0.7865, 0.1369], ["O", 0.2793, 0.275, 0.9208], ["O", 0.7638, 0.9088, 0.238], ["O", 0.9562, 0.7541, 0.8501], ["Ta", 0.1194, 0.1812, 0.2489], ["O", 0.7923, 0.7101, 0.9908], ["O", 0.3894, 0.902, 0.5252], ["Ta", 0.9782, 0.4953, 0.7158], ["O", 0.1312, 0.4482, 0.76], ["O", 0.1236, 0.6958, 0.0033], ["O", 0.582, 0.0617, 0.9129], ["O", 0.0118, 0.0343, 0.2203], ["O", 0.9762, 0.1265, 0.6811], ["Ta", 0.5199, 0.454, 0.8035], ["O", 0.2277, 0.8752, 0.1342], ["O", 0.3267, 0.6934, 0.3743], ["O", 0.594, 0.002, 0.4026], ["O", 0.8268, 0.1691, 0.8364], ["Ta", 0.6489, 0.5011, 0.3307], ["O", 0.4774, 0.1055, 0.1637], ["O", 0.9357, 0.524, 0.88], ["O", 0.0426, 0.4299, 0.5563], ["Ta", 0.2204, 0.8285, 0.9702], ["O", 0.9159, 0.9435, 0.4681], ["O", 0.2093, 0.1293, 0.0997], ["Sr", 0.5705, 0.6663, 0.0586], ["O", 0.2161, 0.2712, 0.6036], ["O", 0.3795, 0.5034, 0.9053], ["O", 0.5816, 0.8971, 0.0774], ["O", 0.2839, 0.4446, 0.4515], ["O", 0.0183, 0.9218, 0.712], ["O", 0.2535, 0.0761, 0.3062], ["O", 0.1573, 0.816, 0.5477], ["O", 0.4871, 0.5159, 0.349], ["O", 0.9525, 0.4211, 0.34], ["Ta", 0.9566, 0.6561, 0.0026], ["O", 0.6114, 0.7948, 0.8656], ["O", 0.6413, 0.0892, 0.6636], ["O", 0.8606, 0.2042, 0.4946], ["O", 0.3431, 0.0004, 0.9779], ["Ta", 0.9026, 0.942, 0.1445], ["O", 0.4282, 0.1276, 0.5569], ["Ta", 0.6638, 0.1608, 0.8112], ["Ta", 0.0861, 0.7758, 0.6927], ["O", 0.5718, 0.2971, 0.7822], ["O", 0.7643, 0.6949, 0.702], ["Ta", 0.5892, 0.2469, 0.1211], ["O", 0.6726, 0.6439, 0.4578], ["O", 0.1968, 0.3334, 0.2566], ["Ta", 0.3124, 0.5354, 0.3168], ["O", 0.0533, 0.1867, 0.3999], ["Ta", 0.3126, 0.4147, 0.0235], ["O", 0.6773, 0.2645, 0.9869], ["Ta", 0.3154, 0.7524, 0.5281], ["O", 0.2295, 0.6192, 0.6106], ["O", 0.5986, 0.5314, 0.6815], ["Ta", 0.9849, 0.0785, 0.5187], ["O", 0.2096, 0.7791, 0.7979], ["O", 0.6289, 0.8507, 0.5898], ["O", 0.451, 0.6917, 0.6067], ["O", 0.8081, 0.9443, 0.7966], ["O", 0.7459, 0.4272, 0.4489], ["O", 0.3784, 0.432, 0.6901], ["Ta", 0.9574, 0.0401, 0.8268], ["O", 0.2598, 0.0829, 0.7673], ["O", 0.1485, 0.5639, 0.2762], ["O", 0.1498, 0.4399, 0.052], ["Ta", 0.058, 0.4389, 0.207], ["Ta", 0.8948, 0.3634, 0.4911], ["Sr", 0.8928, 0.3229, 0.9788], ["O", 0.1525, 0.0385, 0.5328], ["O", 0.8521, 0.4009, 0.6618], ["O", 0.6111, 0.5101, 0.9228], ["O", 0.1146, 0.9607, 0.9232], ["O", 0.3847, 0.7832, 0.9574]]}, "structure_after_r2scan": {"lattice_angstrom": [[11.362, -0.478, 0.066], [-0.478, 11.624, -0.393], [0.066, -0.393, 11.396]], "sites_fractional": [["Ta", 0.3319, 0.0223, 0.2046], ["O", 0.9496, 0.54, 0.1136], ["Ta", 0.7856, 0.7997, 0.8574], ["O", 0.8603, 0.9546, 0.968], ["O", 0.6381, 0.3885, 0.2096], ["O", 0.4397, 0.9524, 0.2935], ["Ta", 0.2677, 0.108, 0.6086], ["Ta", 0.2116, 0.0905, 0.9302], ["Ta", 0.4923, 0.9162, 0.9068], ["Ta", 0.5972, 0.0066, 0.231], ["Ta", 0.6167, 0.6718, 0.6223], ["Ta", 0.5465, 0.9729, 0.567], ["Ta", 0.2262, 0.4317, 0.6174], ["O", 0.6856, 0.1487, 0.196], ["O", 0.4754, 0.9234, 0.751], ["O", 0.3755, 0.5148, 0.1583], ["O", 0.9906, 0.6558, 0.6542], ["O", 0.0271, 0.2852, 0.1396], ["Sr", 0.7543, 0.8214, 0.3945], ["O", 0.0473, 0.1191, 0.8955], ["O", 0.667, 0.6364, 0.2435], ["O", 0.4424, 0.3022, 0.0708], ["O", 0.9548, 0.7994, 0.1284], ["O", 0.2364, 0.2576, 0.9421], ["O", 0.7596, 0.9339, 0.2167], ["O", 0.958, 0.7615, 0.8592], ["Ta", 0.1269, 0.1937, 0.2278], ["O", 0.7902, 0.7017, 0.9935], ["O", 0.4128, 0.8659, 0.5249], ["Ta", 0.9731, 0.5053, 0.7028], ["O", 0.1052, 0.4224, 0.7488], ["O", 0.12, 0.6947, 0.0121], ["O", 0.5816, 0.07, 0.9194], ["O", 0.009, 0.0594, 0.1842], ["O", 0.959, 0.1256, 0.6566], ["Ta", 0.5138, 0.4486, 0.7899], ["O", 0.2487, 0.8789, 0.1527], ["O", 0.3349, 0.6518, 0.4029], ["O", 0.6213, 0.9888, 0.4159], ["O", 0.8239, 0.1753, 0.8353], ["Ta", 0.6379, 0.5129, 0.3329], ["O", 0.4776, 0.1181, 0.17], ["O", 0.9432, 0.5321, 0.8719], ["O", 0.0372, 0.4379, 0.5468], ["Ta", 0.2297, 0.822, 0.9915], ["O", 0.9111, 0.9712, 0.4307], ["O", 0.2279, 0.1208, 0.1046], ["Sr", 0.5588, 0.6724, 0.0591], ["O", 0.2277, 0.2556, 0.6133], ["O", 0.3803, 0.4648, 0.9104], ["O", 0.5606, 0.9145, 0.0963], ["O", 0.2631, 0.4193, 0.4534], ["O", 0.0353, 0.9376, 0.729], ["O", 0.2487, 0.1032, 0.3155], ["O", 0.1811, 0.8069, 0.5793], ["O", 0.4788, 0.4847, 0.3653], ["O", 0.9621, 0.4134, 0.3246], ["Ta", 0.9507, 0.6579, 1.0], ["O", 0.6243, 0.8166, 0.8949], ["O", 0.6335, 0.0883, 0.6785], ["O", 0.8657, 0.2193, 0.478], ["O", 0.3481, 0.9935, 0.9663], ["Ta", 0.8999, 0.9423, 0.1253], ["O", 0.4219, 0.0889, 0.5595], ["Ta", 0.657, 0.1764, 0.8243], ["Ta", 0.0869, 0.7917, 0.7163], ["O", 0.5646, 0.2976, 0.7842], ["O", 0.7493, 0.6955, 0.7272], ["Ta", 0.592, 0.2556, 0.1172], ["O", 0.6676, 0.6363, 0.4715], ["O", 0.2284, 0.3454, 0.2305], ["Ta", 0.3124, 0.498, 0.3183], ["O", 0.0653, 0.2028, 0.3807], ["Ta", 0.3158, 0.3953, 0.036], ["O", 0.677, 0.2759, 0.982], ["Ta", 0.3221, 0.7248, 0.5508], ["O", 0.2285, 0.596, 0.6219], ["O", 0.5917, 0.5137, 0.6588], ["Ta", 0.9871, 0.1007, 0.4904], ["O", 0.2093, 0.7813, 0.8151], ["O", 0.6365, 0.8403, 0.5861], ["O", 0.4527, 0.6858, 0.6422], ["O", 0.8045, 0.9286, 0.7575], ["O", 0.7503, 0.436, 0.4198], ["O", 0.3692, 0.4374, 0.6898], ["Ta", 0.9245, 0.0478, 0.7928], ["O", 0.2605, 0.0726, 0.7665], ["O", 0.1629, 0.5577, 0.2772], ["O", 0.1583, 0.453, 0.0473], ["Ta", 0.0577, 0.4541, 0.1911], ["Ta", 0.8888, 0.3763, 0.4705], ["Sr", 0.021, 0.3254, 0.9225], ["O", 0.1384, 0.0391, 0.5236], ["O", 0.8385, 0.426, 0.6408], ["O", 0.598, 0.5418, 0.8953], ["O", 0.1282, 0.9418, 0.9665], ["O", 0.3905, 0.781, 0.963]]}, "run_times": ["r²SCAN and HSE06 on the channel's crystal in our DFT code (8 atoms): 8 s on 16 vCPUs (Intel Xeon).", "melt, quench and vibrations of the glass with PET-MAD, 6 runs (97 atoms): 2,061 to 2,220 s each on 4 vCPUs (AMD EPYC).", "r²SCAN relaxation of the glass in our DFT code, 6 runs (97 atoms): 237 to 556 s each on 16 vCPUs (AMD EPYC, Intel Xeon).", "levels of the glass in our DFT code, once with HSE06 and twice with dielectric-dependent PBE0, 6 runs (97 atoms): 220 to 418 s each on 16 vCPUs (AMD EPYC, Intel Xeon).", "melt and quench of the insulator on the channel with PET-MAD, 10 runs (277 atoms): 1,238 to 3,341 s each on 16 vCPUs (AMD EPYC).", "r²SCAN relaxation of the stack in our DFT code, 10 runs (373 atoms): 263 to 533 s each on 16 vCPUs (AMD EPYC, Intel Xeon)."]}